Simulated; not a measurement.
{"formula": "TaVRh2", "space_group": "P4/mmm", "property": "orbital make-up of the electronic states", "method": {"name": "r²SCAN, with Löwdin's projections of the states", "program": "our DFT code", "known_error": "In our tests on 61 crystals, our DFT code and VASP agreed within 0.05 eV on a centre and 1 point on a share nine times in ten, but another choice of orbitals often changes a share by 10 to 60% of itself, and typically moves a centre by 0.1 eV, or by 0.3 for an early metal's d and 0.7 for a metal's p."}, "notes": ["Our DFT code projects the states on free atoms' orbitals, made orthogonal by Löwdin's method, and our own script averages over energy, so counts and shares are approximate.", "A shell's centre is the mean energy of the middle 80% of its filled states, over all its element's atoms, and its marks are the means around their 10% and 90% points. Its count includes its share of the bonds, so a formally empty shell has one too.", "Energies are from the Fermi level, and states are counted down to −12 eV, or −17 for Ta 5d and V 3d. A shell may have gaps between its marks, so its centre is a mean and needn't be a level. Weight in a distant band can pull a mark far out, and the centre too.", "Densities of states are of both spins, and are converged to about 5%, except beside narrow peaks and in dips. Those at the Fermi level are averaged over about 0.1 eV, so beside a steep edge they take in its tail.", "The rest of the states lies in shells that aren't named, such as most elements' outer s, or in no orbital, as between the atoms. Most metals' empty p shells aren't projected on, so their neighbours' counts and shares take in part of that weight.", "These states are calculated without spin–orbit coupling, which would split Ta 5d.", "The remaining notes are on the crystal's structure and ground state.", "A non-collinear magnetic order, of which none was calculated, may be lower.", "r²SCAN can give a metal moments that are too large, or that the real one lacks, and can choose the wrong order."], "caution": "The crystal's structure or ground state is in some doubt; see the notes after the results.", "values": {"filled_shells": {"Ta 5d": {"electrons_per_atom": 3.9, "centre_eV": -2.65, "lower_mark_eV": -5.2, "upper_mark_eV": -0.5}, "V 3d": {"electrons_per_atom": 3.8, "centre_eV": -2.33, "lower_mark_eV": -4.8, "upper_mark_eV": -0.4}, "Rh 4d": {"electrons_per_atom": 8.2, "centre_eV": -3.35, "lower_mark_eV": -5.1, "upper_mark_eV": -1.4}}, "states_at_the_fermi_level_per_eV_per_atom": 0.53, "mean_states_per_eV_per_atom_in_ranges_from_the_fermi_level": {"−1.5 to 0 eV": 0.89, "−0.3 to 0 eV": 0.61, "0 to 0.3 eV": 0.58, "0 to 1.5 eV": 1.11}, "shares_at_the_fermi_level_percent": {"V 3d": 39, "Ta 5d": 25, "Rh 4d": 23, "the rest": 13}, "states_at_the_fermi_level_per_eV_per_atom_of_its_element": {"Ta 5d": 0.53, "V 3d": 0.83, "Rh 4d": 0.25}}, "structure": {"cell": {"a": 2.824, "c": 7.314}, "sites": [["Ta", "1a", 0, 0, 0], ["V", "1b", 0, 0, 0.5], ["Rh", "2h", 0.5, 0.5, 0.2715]], "relaxed_in": "r²SCAN", "starting_structure": "a calculated one from the Alexandria database"}, "ground_state": {"method": "r²SCAN", "program": "our DFT code", "energy_above_hull_meV_per_atom": 58, "magnetic_order": "antiferromagnetic"}, "notes_on_the_results": {"notes": ["Within 1.5 eV of the Fermi level the density of states, per eV and atom and averaged over about 0.1 eV, is highest (1.50) at +1.25 eV. Within 1.5 eV of the Fermi level it is lowest (0.53) at −0.05 eV.", "The remaining notes are on the crystal's structure and ground state.", "In its magnetic order, a distortion shifts atoms by up to 0.05 Å, which is averaged out in the structure that is given."]}, "run_times": {"this_property": ["Our DFT code, r²SCAN single point with density of states (16 atoms, 260 k-points, 1,242-point k-mesh for the density of states, spin-polarised): 98 s on 16 vCPUs (Intel Xeon)."]}}